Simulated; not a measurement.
{"series": "The ions of WO2Fₙ, in the gas", "what_changes": "the number of F ligands, n", "about": "These values are gathered from the members' own records, and the series may have further members that aren't given here. A pair of members is compared in the methods that have both. The methods disagree on it if two put it in opposite orders, each by more than any stated margin, and it's otherwise too close to tell if one is within that margin. Signs are counted likewise. A percentage is null where the mean size is within the margin. Agreement between methods doesn't show that they're right.", "quantities": [{"quantity": "the vertical ionisation energy, in eV", "methods_and_checks": ["Single points in PySCF, in a triple-zeta basis with diffuse functions (quadruple zeta for CCSD(T)), on ωB97X-D3(BJ) structures, with a shared spin–orbit shift and, unless the value is vertical, zero-point energy. A member may never have been made. The check that follows covers only the members that are marked as within it. On 24 measured vertical ionisation energies of transition metals' compounds (d⁰ and d¹⁰ halides and oxides, metallocenes and two carbonyls), ωB97M-V is off by a mean of 0.22 eV (2.3%), which passes the limit of 5% that was set beforehand, as do its trends."], "members": [{"member": "WO2", "note": "In ωB97M-V, WO2 is a mixture of spins (⟨S²⟩ is 0.44, against 0.00 for a pure singlet), and no energy is corrected for that.", "ωB97M-V": 8.89, "PBE0-D3(BJ)": 8.78, "r²SCAN-D4": 8.73, "B2GP-PLYP-D3(BJ)": 8.66, "CCSD(T)": 8.68}, {"member": "WO2F", "ωB97M-V": 10.41, "PBE0-D3(BJ)": 10.42, "r²SCAN-D4": 10.36, "B2GP-PLYP-D3(BJ)": 10.12, "CCSD(T)": 10.21}, {"member": "WO2F2", "note": "In the reference determinant of B2GP-PLYP-D3(BJ), WO2F2⁺ at the neutral's structure is a mixture of spins (⟨S²⟩ is 0.93, against 0.75 for a pure doublet), which makes B2GP-PLYP-D3(BJ) less sure.", "ωB97M-V": 12.23, "PBE0-D3(BJ)": 12.07, "r²SCAN-D4": 11.95, "B2GP-PLYP-D3(BJ)": 12.61, "CCSD(T)": 12.33}], "agreement": {"margin": 0.05, "all methods": {"on_each_member's_sign": {"agree": 3, "disagree": 0}, "on_each_pair's_order": {"agree": 3, "disagree": 0}}, "PBE0-D3(BJ) against ωB97M-V": {"on_each_member's_sign": {"agree": 3, "disagree": 0}, "on_each_pair's_order": {"agree": 3, "disagree": 0}, "mean_difference": -0.0867, "mean_absolute_difference_as_percent_of_the_mean_size": 0.9, "mean_absolute_difference_in_changes_between_members_as_percent_of_their_mean_size": 5.1}, "r²SCAN-D4 against ωB97M-V": {"on_each_member's_sign": {"agree": 3, "disagree": 0}, "on_each_pair's_order": {"agree": 3, "disagree": 0}, "mean_difference": -0.163, "mean_absolute_difference_as_percent_of_the_mean_size": 1.6, "mean_absolute_difference_in_changes_between_members_as_percent_of_their_mean_size": 6.9}, "B2GP-PLYP-D3(BJ) against ωB97M-V": {"on_each_member's_sign": {"agree": 3, "disagree": 0}, "on_each_pair's_order": {"agree": 3, "disagree": 0}, "mean_difference": -0.0467, "mean_absolute_difference_as_percent_of_the_mean_size": 2.9, "mean_absolute_difference_in_changes_between_members_as_percent_of_their_mean_size": 20.1}, "CCSD(T) against ωB97M-V": {"on_each_member's_sign": {"agree": 3, "disagree": 0}, "on_each_pair's_order": {"agree": 3, "disagree": 0}, "mean_difference": -0.103, "mean_absolute_difference_as_percent_of_the_mean_size": 1.6, "mean_absolute_difference_in_changes_between_members_as_percent_of_their_mean_size": 9.3}}}, {"quantity": "the adiabatic ionisation energy, in eV", "methods_and_checks": ["Single points in PySCF, in a triple-zeta basis with diffuse functions (quadruple zeta for CCSD(T)), on ωB97X-D3(BJ) structures, with a shared spin–orbit shift and, unless the value is vertical, zero-point energy. A member may never have been made. Each ion has the lowest form that any start reached. Other isomers weren't searched for, and may lie lower. The check that follows covers only the members that are marked as within it. On 23 measured adiabatic ionisation energies of transition metals' compounds (small oxides, carbonyls, Cp compounds and three monofluorides), ωB97M-V is off by a mean of 0.22 eV (2.9%), which passes the limit of 5% that was set beforehand, as do its trends."], "members": [{"member": "WO2", "note": "In ωB97M-V, WO2 is a mixture of spins (⟨S²⟩ is 0.44, against 0.00 for a pure singlet), and no energy is corrected for that.", "ωB97M-V": 8.83, "PBE0-D3(BJ)": 8.71, "r²SCAN-D4": 8.69, "B2GP-PLYP-D3(BJ)": 8.59, "CCSD(T)": 8.68}, {"member": "WO2F", "ωB97M-V": 9.87, "PBE0-D3(BJ)": 9.8, "r²SCAN-D4": 9.72, "B2GP-PLYP-D3(BJ)": 9.58, "CCSD(T)": 9.72}, {"member": "WO2F2", "ωB97M-V": 11.9, "PBE0-D3(BJ)": 11.76, "r²SCAN-D4": 11.67, "B2GP-PLYP-D3(BJ)": 12.2, "CCSD(T)": 12.01}], "agreement": {"margin": 0.05, "all methods": {"on_each_member's_sign": {"agree": 3, "disagree": 0}, "on_each_pair's_order": {"agree": 3, "disagree": 0}}, "PBE0-D3(BJ) against ωB97M-V": {"on_each_member's_sign": {"agree": 3, "disagree": 0}, "on_each_pair's_order": {"agree": 3, "disagree": 0}, "mean_difference": -0.11, "mean_absolute_difference_as_percent_of_the_mean_size": 1.1, "mean_absolute_difference_in_changes_between_members_as_percent_of_their_mean_size": 2.3}, "r²SCAN-D4 against ωB97M-V": {"on_each_member's_sign": {"agree": 3, "disagree": 0}, "on_each_pair's_order": {"agree": 3, "disagree": 0}, "mean_difference": -0.173, "mean_absolute_difference_as_percent_of_the_mean_size": 1.7, "mean_absolute_difference_in_changes_between_members_as_percent_of_their_mean_size": 2.9}, "B2GP-PLYP-D3(BJ) against ωB97M-V": {"on_each_member's_sign": {"agree": 3, "disagree": 0}, "on_each_pair's_order": {"agree": 3, "disagree": 0}, "mean_difference": -0.0767, "mean_absolute_difference_as_percent_of_the_mean_size": 2.7, "mean_absolute_difference_in_changes_between_members_as_percent_of_their_mean_size": 19.2}, "CCSD(T) against ωB97M-V": {"on_each_member's_sign": {"agree": 3, "disagree": 0}, "on_each_pair's_order": {"agree": 3, "disagree": 0}, "mean_difference": -0.0633, "mean_absolute_difference_as_percent_of_the_mean_size": 1.3, "mean_absolute_difference_in_changes_between_members_as_percent_of_their_mean_size": 8.5}}}, {"quantity": "the adiabatic electron affinity, in eV", "methods_and_checks": ["Single points in PySCF, in a triple-zeta basis with diffuse functions (quadruple zeta for CCSD(T)), on ωB97X-D3(BJ) structures, with a shared spin–orbit shift and, unless the value is vertical, zero-point energy. A member may never have been made. Each ion has the lowest form that any start reached. Other isomers weren't searched for, and may lie lower. The check that follows covers only the members that are marked as within it. On 36 measured adiabatic electron affinities of transition metals' compounds (mostly oxides and carbonyls, with only two halides), ωB97M-V is off by a mean of 0.20 eV (9.8%), which passes the limit of 12% that was set beforehand, as do its trends."], "members": [{"member": "WO2", "note": "It's within the check. In ωB97M-V, WO2 is a mixture of spins (⟨S²⟩ is 0.44, against 0.00 for a pure singlet), and no energy is corrected for that. In the reference determinant of CCSD(T), WO2⁻ is a mixture of spins (⟨S²⟩ is 1.09, against 0.75 for a pure doublet), which makes CCSD(T) and B2GP-PLYP-D3(BJ) less sure.", "ωB97M-V": 2.18, "PBE0-D3(BJ)": 2.09, "r²SCAN-D4": 2.1, "B2GP-PLYP-D3(BJ)": 1.96, "CCSD(T)": 2.07}, {"member": "WO2F", "ωB97M-V": 2.6, "PBE0-D3(BJ)": 2.42, "r²SCAN-D4": 2.32, "B2GP-PLYP-D3(BJ)": 2.49, "CCSD(T)": 2.59}, {"member": "WO2F2", "ωB97M-V": 1.8, "PBE0-D3(BJ)": 1.66, "r²SCAN-D4": 1.55, "B2GP-PLYP-D3(BJ)": 1.53, "CCSD(T)": 1.67}], "agreement": {"margin": 0.05, "all methods": {"on_each_member's_sign": {"agree": 3, "disagree": 0}, "on_each_pair's_order": {"agree": 3, "disagree": 0}}, "PBE0-D3(BJ) against ωB97M-V": {"on_each_member's_sign": {"agree": 3, "disagree": 0}, "on_each_pair's_order": {"agree": 3, "disagree": 0}, "mean_difference": -0.137, "mean_absolute_difference_as_percent_of_the_mean_size": 6.2, "mean_absolute_difference_in_changes_between_members_as_percent_of_their_mean_size": 11.2}, "r²SCAN-D4 against ωB97M-V": {"on_each_member's_sign": {"agree": 3, "disagree": 0}, "on_each_pair's_order": {"agree": 3, "disagree": 0}, "mean_difference": -0.203, "mean_absolute_difference_as_percent_of_the_mean_size": 9.3, "mean_absolute_difference_in_changes_between_members_as_percent_of_their_mean_size": 25.0}, "B2GP-PLYP-D3(BJ) against ωB97M-V": {"on_each_member's_sign": {"agree": 3, "disagree": 0}, "on_each_pair's_order": {"agree": 3, "disagree": 0}, "mean_difference": -0.2, "mean_absolute_difference_as_percent_of_the_mean_size": 9.1, "mean_absolute_difference_in_changes_between_members_as_percent_of_their_mean_size": 20.0}, "CCSD(T) against ωB97M-V": {"on_each_member's_sign": {"agree": 3, "disagree": 0}, "on_each_pair's_order": {"agree": 3, "disagree": 0}, "mean_difference": -0.0833, "mean_absolute_difference_as_percent_of_the_mean_size": 3.8, "mean_absolute_difference_in_changes_between_members_as_percent_of_their_mean_size": 15.0}}}, {"quantity": "the peak of the total cross section for ionisation by electrons, in Å²", "methods_and_checks": ["The binary-encounter-Bethe (BEB) model, on PySCF's Hartree–Fock orbitals with its threshold moved to DFT's ionisation energy, or on G₀W₀'s levels from ωB97X-D3(BJ). Both have core potentials beyond Ne. On 1 measured peak cross section of a transition metal's compound, BEB on Hartree–Fock's levels is off by 0.30 Å² (2.0%), but that is too few to judge."], "members": [{"member": "WO2", "note": "In ωB97M-V, WO2 is a mixture of spins (⟨S²⟩ is 0.44, against 0.00 for a pure singlet), and no energy is corrected for that.", "BEB on Hartree–Fock's levels": 7.25, "BEB on G₀W₀'s levels": 8.22}, {"member": "WO2F", "BEB on Hartree–Fock's levels": 7.17, "BEB on G₀W₀'s levels": 8.56}, {"member": "WO2F2", "BEB on Hartree–Fock's levels": 7.63, "BEB on G₀W₀'s levels": 9.15}], "agreement": {"BEB on G₀W₀'s levels against BEB on Hartree–Fock's levels": {"on_each_member's_sign": {"agree": 3, "disagree": 0}, "on_each_pair's_order": {"agree": 2, "disagree": 1}, "mean_difference": 1.29, "mean_absolute_difference_as_percent_of_the_mean_size": 17.6, "mean_absolute_difference_in_changes_between_members_as_percent_of_their_mean_size": 119.6}}}, {"quantity": "the mean static electronic polarisability, in Å³", "methods_and_checks": ["ωB97M-V without its VV10 term, in PySCF, with all electrons in x2c-TZVPPall and diffuse functions. The polarisability is the electronic part alone, from the dipole in small static fields. The check that follows covers only the members that are marked as within it. On 16 measured polarisabilities (of hydrides, halides, three metallocenes and OsO4), ωB97M-V is off by a mean of 0.31 Å³ (3.6%), which passes the limit of 6% that was set beforehand, as do its trends."], "members": [{"member": "WO2", "note": "In ωB97M-V, WO2 is a mixture of spins (⟨S²⟩ is 0.44, against 0.00 for a pure singlet), and no energy is corrected for that.", "ωB97M-V": 8.46}, {"member": "WO2F", "ωB97M-V": 6.41}, {"member": "WO2F2", "ωB97M-V": 6.17}]}]}